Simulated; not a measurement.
{"material": "amorphous Al₁O₀.₃₃N₀.₇₈ on monolayer WS₂", "family": "amorphous insulators on monolayer channels", "design": {"channel": "WS2", "host": "Al", "guest": null, "share": 0.4, "nitrogen": 0.7}, "what": "one periodic stack of amorphous Al₁O₀.₃₃N₀.₇₈ and monolayer WS₂, with two interfaces", "formula": "Al72W12H8N58O25S24", "method": "A stack is periodic, with one perfect trigonal prismatic sheet of 12 formula units between the two faces of a film of the insulator. The film was melted and quenched alone by the learned potential PET-MAD, with every mass set to 25 u, and four hydrogens on each face, which extra anions balance (two H₂O in an oxide). Restraints kept it within 21 Å, the anions apart, and each hydrogen on an anion near its face. That potential, with D3's dispersion, laid the sheet on the film and set the stack's height. Then r²SCAN+rVV10 relaxed its atoms for up to about eight steps at Γ, and r²SCAN at one other k-point lined up the sheet and the film's middle by the potentials at their atoms. The insulator's edges are medians over 6 cells of the glass alone, which PET-MAD quenched and r²SCAN relaxed. They are from PBE0 with 1/ε∞ of exact exchange, in one snapshot of PET-MAD's zero-point and 300 K vibrations. The sheet is cut from the 2H crystal, as r²SCAN+rVV10 relaxes that. Its edges are the free sheet's in HSE06, each moved as spin–orbit coupling moves r²SCAN's. The code is our DFT code, but for the crystal, the spin–orbit shifts and the glass's ε∞, which are VASP's.", "check_against_measurements": {"summary": "This method failed its check, against 20 barriers for holes by photoemission on MoS₂ and WS₂ of one or more layers. A change of insulator was 1.31 eV off (root mean square), where 0.5 was allowed and predicting no change gives 1.28. The values were 1.0 eV off, and the worst, one each of TiO₂ and ZnO, 2.5 eV. Three changes of channel on silica were 0.95 eV off, against 0.57. Six conduction edges by internal photoemission were from 0.4 eV too low to 1.4 eV too high. These figures are from before hydrogen was tethered to the anions in the melt. The channel's gap, which the barrier for electrons subtracts, is unchecked, as are the density, the permittivity and the bonds.", "properties": {}}, "caveats": ["The barriers rest on the dipoles of the film's faces, which the potential and the assumed amount of hydrogen set, and the standard errors leave that out. The potential feels no long-range field, and nothing keeps a film unpolarised. So a stack's barriers are for the film's middle, between faces whose own can differ by 2 eV. An insulator that is grown on a sheet may meet it quite differently, and its screening of the sheet's gap isn't included.", "A stack has a gap if r²SCAN gives it over 0.3 eV at its one k-point. The others are averaged in, and the mean is unsound if they are the majority.", "By our own rule, a cell is partly crystallised if its cations' strongest Bragg peak is over half a perfect crystal's. Glassy ones have 0.15 to 0.4 of it, and some lie between.", "The hybrid's gaps of these glasses can miss those of real films by about 2 eV either way. Silica's is 9.9 eV against a measured 8.9 (Afanas'ev and Stesmans, 2000).", "The quick quench leaves defects in some films, such as molecules of water, or silicon with under four anions."], "this_stack": {"electron_barrier_ev": 1.062, "hole_barrier_ev": 1.214, "r2scan_gap_at_one_k_point_ev": 1.271}, "mean_of_all_stacks": {"electron_barrier_ev": 1.183, "hole_barrier_ev": 1.091, "percent_with_a_gap": 100.0}, "partly_crystallised": false, "strongest_bragg_peak_of_the_cations": 0.206, "closest_pair_across_without_hydrogen": {"atoms": "S–N", "angstrom": 3.09}, "hydrogens_on_no_anion": 0, "quench_ps": 14.4, "structure_from_learned_potential": {"lattice_angstrom": [[10.97, 0.0, 0.0], [-5.485, 9.5, 0.0], [0.0, 0.0, 26.108]], "sites_fractional": [["W", 0.1622, 0.7053, 0.0546], ["S", 0.8275, 0.3714, 0.9958], ["S", 0.8291, 0.3738, 0.1162], ["W", 0.329, 0.0393, 0.0554], ["S", 0.9945, 0.7047, 0.9946], ["S", 0.9959, 0.7087, 0.1131], ["W", 0.1613, 0.2069, 0.0555], ["S", 0.8264, 0.8718, 0.9953], ["S", 0.831, 0.8736, 0.1154], ["W", 0.3274, 0.5395, 0.0569], ["S", 0.9949, 0.2063, 0.9955], ["S", 0.9951, 0.2062, 0.1158], ["W", 0.4959, 0.8738, 0.0563], ["S", 0.1618, 0.5376, 0.9956], ["S", 0.1603, 0.5399, 0.1159], ["W", 0.4955, 0.3722, 0.0573], ["S", 0.1635, 0.0412, 0.9949], ["S", 0.1607, 0.0404, 0.1137], ["W", 0.6627, 0.7063, 0.0566], ["S", 0.3305, 0.3749, 0.9979], ["S", 0.3271, 0.3723, 0.1165], ["W", 0.8289, 0.0393, 0.0556], ["S", 0.4949, 0.7071, 0.9981], ["S", 0.4951, 0.7065, 0.1168], ["W", 0.6616, 0.2061, 0.0565], ["S", 0.33, 0.8732, 0.9954], ["S", 0.3277, 0.8709, 0.1147], ["W", 0.828, 0.5383, 0.0555], ["S", 0.4959, 0.2074, 0.9964], ["S", 0.4933, 0.2033, 0.117], ["W", 0.9949, 0.8735, 0.0539], ["S", 0.661, 0.5388, 0.9968], ["S", 0.6634, 0.5399, 0.1165], ["W", 0.9946, 0.3726, 0.0559], ["S", 0.6619, 0.0401, 0.9962], ["S", 0.6631, 0.0397, 0.1163], ["N", 0.6692, 0.7599, 0.5608], ["Al", 0.9426, 0.358, 0.6737], ["N", 0.1229, 0.8128, 0.3245], ["Al", 0.7087, 0.8276, 0.3923], ["Al", 0.711, 0.3967, 0.6151], ["Al", 0.4452, 0.4127, 0.646], ["O", 0.6424, 0.7993, 0.7112], ["Al", 0.647, 0.5503, 0.8621], ["N", 0.1998, 0.8237, 0.4895], ["Al", 0.5939, 0.4226, 0.5044], ["N", 0.6256, 0.2357, 0.6565], ["Al", 0.4806, 0.4237, 0.3915], ["N", 0.5155, 0.5903, 0.8903], ["Al", 0.5414, 0.5866, 0.5754], ["Al", 0.2458, 0.0006, 0.4575], ["O", 0.6644, 0.3239, 0.7705], ["Al", 0.281, 0.2391, 0.7459], ["N", 0.6106, 0.6236, 0.3851], ["N", 0.6288, 0.1051, 0.4587], ["Al", 0.8508, 0.1265, 0.258], ["N", 0.4356, 0.077, 0.2904], ["O", 0.8849, 0.4082, 0.8499], ["N", 0.2248, 0.9301, 0.2141], ["O", 0.9933, 0.0509, 0.8494], ["Al", 0.7109, 0.227, 0.7254], ["O", 0.3876, 0.6322, 0.8158], ["N", 0.3543, 0.7179, 0.7025], ["Al", 0.615, 0.572, 0.3116], ["N", 0.5914, 0.3782, 0.4345], ["Al", 0.0293, 0.9463, 0.7083], ["Al", 0.2276, 0.1698, 0.3941], ["Al", 0.8413, 0.9091, 0.825], ["N", 0.1469, 0.1331, 0.6993], ["Al", 0.7468, 0.8399, 0.2814], ["N", 0.957, 0.9027, 0.5255], ["N", 0.3851, 0.8818, 0.7866], ["N", 0.1889, 0.1288, 0.3262], ["N", 0.3714, 0.9937, 0.6711], ["Al", 0.5591, 0.9099, 0.4506], ["N", 0.3008, 0.3566, 0.4199], ["N", 0.3226, 0.7536, 0.2842], ["Al", 0.854, 0.5031, 0.504], ["Al", 0.7748, 0.7919, 0.5064], ["Al", 0.5662, 0.1987, 0.4142], ["N", 0.9007, 0.4915, 0.645], ["N", 0.7201, 0.37, 0.257], ["Al", 0.0588, 0.3552, 0.3059], ["N", 0.4968, 0.3792, 0.3237], ["O", 0.6219, 0.3794, 0.8792], ["Al", 0.0633, 0.8176, 0.537], ["N", 0.9075, 0.3305, 0.7425], ["N", 0.1499, 0.9331, 0.5926], ["Al", 0.3515, 0.1026, 0.2311], ["Al", 0.8007, 0.0861, 0.4795], ["Al", 0.9562, 0.4714, 0.7913], ["N", 0.6996, 0.3573, 0.5389], ["Al", 0.9844, 0.9558, 0.5991], ["N", 0.0132, 0.4901, 0.327], ["O", 0.8561, 0.593, 0.3749], ["Al", 0.2738, 0.5115, 0.4203], ["O", 0.7821, 0.6818, 0.2834], ["Al", 0.4522, 0.274, 0.8426], ["N", 0.5809, 0.9121, 0.6308], ["Al", 0.3333, 0.8443, 0.5452], ["Al", 0.0566, 0.0724, 0.4915], ["O", 0.7344, 0.5874, 0.7082], ["N", 0.857, 0.8767, 0.3479], ["Al", 0.9083, 0.1946, 0.581], ["N", 0.5716, 0.1251, 0.8464], ["Al", 0.5861, 0.994, 0.803], ["Al", 0.78, 0.7691, 0.7096], ["Al", 0.5298, 0.049, 0.6277], ["Al", 0.9925, 0.049, 0.3207], ["Al", 0.3185, 0.326, 0.491], ["N", 0.6704, 0.9939, 0.2817], ["O", 0.3692, 0.2377, 0.6157], ["Al", 0.0668, 0.2058, 0.6581], ["N", 0.4615, 0.4623, 0.5226], ["O", 0.1376, 0.5442, 0.778], ["N", 0.7275, 0.8932, 0.4592], ["N", 0.9923, 0.1988, 0.4827], ["O", 0.1216, 0.8308, 0.8292], ["O", 0.4719, 0.8338, 0.5121], ["O", 0.6099, 0.9245, 0.3804], ["Al", 0.3053, 0.6907, 0.7721], ["N", 0.4467, 0.3357, 0.7078], ["N", 0.2106, 0.329, 0.7876], ["O", 0.6132, 0.4882, 0.6122], ["Al", 0.6226, 0.8933, 0.5638], ["N", 0.9092, 0.9939, 0.2506], ["N", 0.058, 0.7961, 0.6911], ["Al", 0.1067, 0.3818, 0.7485], ["Al", 0.2799, 0.9578, 0.8076], ["N", 0.6345, 0.0373, 0.7321], ["N", 0.2606, 0.6606, 0.3986], ["O", 0.7677, 0.6139, 0.4841], ["O", 0.5532, 0.6802, 0.281], ["Al", 0.1621, 0.1742, 0.8355], ["Al", 0.7322, 0.0977, 0.3467], ["N", 0.4475, 0.0451, 0.562], ["N", 0.3599, 0.0912, 0.4009], ["O", 0.9919, 0.3882, 0.5596], ["Al", 0.438, 0.9149, 0.7178], ["N", 0.5285, 0.4629, 0.8057], ["Al", 0.029, 0.3773, 0.4924], ["N", 0.1335, 0.4058, 0.6738], ["Al", 0.7085, 0.3095, 0.8418], ["Al", 0.167, 0.7751, 0.2528], ["O", 0.0993, 0.0237, 0.43], ["N", 0.6708, 0.9035, 0.8326], ["Al", 0.9238, 0.7475, 0.3313], ["N", 0.2204, 0.7026, 0.6018], ["Al", 0.9552, 0.7528, 0.8041], ["Al", 0.5111, 0.7409, 0.6667], ["N", 0.7424, 0.0861, 0.5468], ["N", 0.0259, 0.6146, 0.2277], ["N", 0.4245, 0.5686, 0.6308], ["Al", 0.9173, 0.6189, 0.6997], ["Al", 0.2641, 0.5832, 0.65], ["Al", 0.8793, 0.4355, 0.3787], ["N", 0.303, 0.134, 0.8003], ["N", 0.9275, 0.174, 0.3317], ["Al", 0.1753, 0.6725, 0.3399], ["N", 0.8791, 0.9131, 0.6594], ["O", 0.0456, 0.1457, 0.59], ["N", 0.8765, 0.1769, 0.6512], ["N", 0.3112, 0.2965, 0.8771], ["Al", 0.3671, 0.46, 0.8315], ["N", 0.2534, 0.4325, 0.2983], ["Al", 0.7254, 0.5688, 0.4184], ["Al", 0.2711, 0.0076, 0.3348], ["O", 0.952, 0.309, 0.245], ["O", 0.9668, 0.6314, 0.5474], ["O", 0.2053, 0.5145, 0.4821], ["N", 0.2558, 0.1415, 0.5068], ["O", 0.3465, 0.2541, 0.2302], ["N", 0.9565, 0.4803, 0.4521], ["Al", 0.0338, 0.5581, 0.5926], ["O", 0.9204, 0.5991, 0.7687], ["Al", 0.9114, 0.45, 0.2583], ["Al", 0.3158, 0.3033, 0.2899], ["N", 0.9025, 0.8604, 0.7639], ["Al", 0.6223, 0.1565, 0.5273], ["Al", 0.1543, 0.6488, 0.4552], ["Al", 0.3072, 0.1001, 0.5705], ["Al", 0.1984, 0.8489, 0.6457], ["Al", 0.5384, 0.7374, 0.8523], ["Al", 0.4822, 0.935, 0.2842], ["N", 0.701, 0.2534, 0.3605], ["Al", 0.6037, 0.4414, 0.7476], ["Al", 0.3689, 0.6149, 0.2818], ["Al", 0.4326, 0.1845, 0.6719], ["Al", 0.7442, 0.9912, 0.6775], ["Al", 0.5915, 0.2725, 0.3056], ["N", 0.8183, 0.7206, 0.8552], ["H", 0.9992, 0.6252, 0.1915], ["H", 0.1617, 0.9105, 0.1835], ["H", 0.9642, 0.9824, 0.2216], ["H", 0.691, 0.4156, 0.2294], ["H", 0.5652, 0.0901, 0.8832], ["H", 0.866, 0.7446, 0.8903], ["H", 0.3151, 0.3141, 0.9151], ["H", 0.4929, 0.5831, 0.9279]]}, "structure_after_r2scan": {"lattice_angstrom": [[10.97, 0.0, 0.0], [-5.485, 9.5, 0.0], [0.0, 0.0, 26.108]], "sites_fractional": [["W", 0.1984, 0.7505, 0.0541], ["S", 0.864, 0.4162, 0.9944], ["S", 0.8642, 0.4171, 0.115], ["W", 0.364, 0.0835, 0.0548], ["S", 0.0308, 0.7497, 0.9938], ["S", 0.0307, 0.7509, 0.1129], ["W", 0.1969, 0.2506, 0.0552], ["S", 0.8632, 0.9169, 0.9939], ["S", 0.8653, 0.9175, 0.1143], ["W", 0.3643, 0.585, 0.0556], ["S", 0.0314, 0.2512, 0.9945], ["S", 0.0304, 0.2503, 0.1152], ["W", 0.5323, 0.9187, 0.0548], ["S", 0.1982, 0.5832, 0.9945], ["S", 0.1972, 0.5847, 0.1153], ["W", 0.531, 0.4168, 0.0559], ["S", 0.1982, 0.085, 0.9942], ["S", 0.1964, 0.084, 0.1142], ["W", 0.698, 0.7505, 0.0549], ["S", 0.3645, 0.4177, 0.9969], ["S", 0.3637, 0.4176, 0.1159], ["W", 0.8648, 0.0843, 0.0545], ["S", 0.5314, 0.7524, 0.9955], ["S", 0.5323, 0.752, 0.1154], ["W", 0.6977, 0.2505, 0.0551], ["S", 0.3654, 0.9181, 0.9942], ["S", 0.3655, 0.9166, 0.1142], ["W", 0.8638, 0.5828, 0.0544], ["S", 0.5306, 0.2506, 0.9952], ["S", 0.5302, 0.2487, 0.1158], ["W", 0.0307, 0.9176, 0.0536], ["S", 0.6968, 0.5825, 0.995], ["S", 0.6988, 0.5843, 0.1154], ["W", 0.031, 0.4173, 0.055], ["S", 0.6983, 0.0851, 0.9944], ["S", 0.699, 0.0845, 0.1152], ["N", 0.6621, 0.7499, 0.5608], ["Al", 0.9346, 0.3474, 0.6737], ["N", 0.114, 0.803, 0.3244], ["Al", 0.6997, 0.8156, 0.3922], ["Al", 0.703, 0.3869, 0.6158], ["Al", 0.4371, 0.4027, 0.6465], ["O", 0.6348, 0.7893, 0.7111], ["Al", 0.6402, 0.5428, 0.8625], ["N", 0.1941, 0.8143, 0.4892], ["Al", 0.5877, 0.413, 0.5049], ["N", 0.6174, 0.2259, 0.6573], ["Al", 0.4732, 0.4117, 0.392], ["N", 0.5105, 0.5842, 0.8916], ["Al", 0.5339, 0.5769, 0.5756], ["Al", 0.2403, 0.9915, 0.458], ["O", 0.6557, 0.3147, 0.7714], ["Al", 0.2725, 0.2291, 0.7466], ["N", 0.6021, 0.6117, 0.3851], ["N", 0.6219, 0.0949, 0.4587], ["Al", 0.842, 0.1171, 0.2584], ["N", 0.4253, 0.0657, 0.2907], ["O", 0.8767, 0.3942, 0.85], ["N", 0.2136, 0.9212, 0.2133], ["O", 0.9862, 0.042, 0.8511], ["Al", 0.7018, 0.2174, 0.7263], ["O", 0.3778, 0.6237, 0.8176], ["N", 0.3472, 0.708, 0.7031], ["Al", 0.6068, 0.5614, 0.312], ["N", 0.5847, 0.3678, 0.4348], ["Al", 0.0221, 0.9357, 0.7087], ["Al", 0.2184, 0.1589, 0.3946], ["Al", 0.8352, 0.8999, 0.8262], ["N", 0.1409, 0.1225, 0.6992], ["Al", 0.738, 0.8289, 0.2811], ["N", 0.95, 0.8915, 0.5256], ["N", 0.378, 0.8729, 0.7871], ["N", 0.1803, 0.1186, 0.3262], ["N", 0.3641, 0.9838, 0.6716], ["Al", 0.5529, 0.9004, 0.4509], ["N", 0.2936, 0.3458, 0.4202], ["N", 0.3121, 0.7428, 0.2827], ["Al", 0.8472, 0.4907, 0.5042], ["Al", 0.7674, 0.7812, 0.5066], ["Al", 0.559, 0.1883, 0.4145], ["N", 0.8935, 0.4815, 0.6449], ["N", 0.7097, 0.3569, 0.2563], ["Al", 0.0495, 0.3454, 0.3056], ["N", 0.4887, 0.3686, 0.3239], ["O", 0.6132, 0.3706, 0.8793], ["Al", 0.0568, 0.8067, 0.537], ["N", 0.8989, 0.3216, 0.7422], ["N", 0.1426, 0.9218, 0.5926], ["Al", 0.3368, 0.0916, 0.2332], ["Al", 0.7952, 0.0754, 0.4791], ["Al", 0.9477, 0.4612, 0.7917], ["N", 0.6927, 0.3461, 0.5391], ["Al", 0.9778, 0.9456, 0.5995], ["N", 0.0035, 0.4801, 0.3261], ["O", 0.8483, 0.583, 0.3751], ["Al", 0.2681, 0.502, 0.4202], ["O", 0.7732, 0.6709, 0.2831], ["Al", 0.4434, 0.2689, 0.8432], ["N", 0.5738, 0.9027, 0.6306], ["Al", 0.327, 0.8338, 0.5459], ["Al", 0.0497, 0.0612, 0.4919], ["O", 0.7273, 0.5777, 0.7083], ["N", 0.8479, 0.8657, 0.3475], ["Al", 0.9009, 0.1839, 0.5818], ["N", 0.5658, 0.1143, 0.8467], ["Al", 0.5798, 0.9834, 0.8032], ["Al", 0.7727, 0.7599, 0.7103], ["Al", 0.5221, 0.0393, 0.6286], ["Al", 0.9834, 0.0387, 0.321], ["Al", 0.3118, 0.3155, 0.4916], ["N", 0.661, 0.984, 0.2812], ["O", 0.3625, 0.2276, 0.616], ["Al", 0.0592, 0.1946, 0.6587], ["N", 0.4556, 0.4552, 0.5213], ["O", 0.1289, 0.5346, 0.7777], ["N", 0.7202, 0.8823, 0.459], ["N", 0.9871, 0.1887, 0.4802], ["O", 0.1157, 0.8238, 0.8301], ["O", 0.4663, 0.8253, 0.5121], ["O", 0.6011, 0.9134, 0.3805], ["Al", 0.2971, 0.6814, 0.7728], ["N", 0.4389, 0.3268, 0.7085], ["N", 0.202, 0.3196, 0.7879], ["O", 0.6046, 0.4775, 0.6118], ["Al", 0.6165, 0.8837, 0.5641], ["N", 0.9004, 0.9843, 0.2507], ["N", 0.051, 0.7849, 0.6919], ["Al", 0.099, 0.3727, 0.7485], ["Al", 0.2744, 0.9509, 0.8086], ["N", 0.6277, 0.0276, 0.7321], ["N", 0.251, 0.6486, 0.3976], ["O", 0.7603, 0.6028, 0.4844], ["O", 0.5446, 0.6704, 0.2816], ["Al", 0.154, 0.1662, 0.8365], ["Al", 0.7227, 0.0864, 0.3469], ["N", 0.4405, 0.0349, 0.5622], ["N", 0.3528, 0.0825, 0.401], ["O", 0.9847, 0.377, 0.559], ["Al", 0.4309, 0.9051, 0.7186], ["N", 0.5209, 0.4572, 0.8063], ["Al", 0.0223, 0.3662, 0.492], ["N", 0.1255, 0.3948, 0.674], ["Al", 0.6996, 0.2991, 0.8423], ["Al", 0.1564, 0.7656, 0.2521], ["O", 0.0925, 0.0115, 0.4304], ["N", 0.6643, 0.8935, 0.8331], ["Al", 0.9145, 0.7359, 0.3308], ["N", 0.2131, 0.6923, 0.602], ["Al", 0.9496, 0.7448, 0.8046], ["Al", 0.5034, 0.7314, 0.6668], ["N", 0.7378, 0.0756, 0.5462], ["N", 0.011, 0.6071, 0.2272], ["N", 0.4164, 0.5585, 0.6309], ["Al", 0.9094, 0.6077, 0.7006], ["Al", 0.2565, 0.573, 0.651], ["Al", 0.871, 0.4244, 0.3785], ["N", 0.2964, 0.1269, 0.8017], ["N", 0.9178, 0.1638, 0.3309], ["Al", 0.1654, 0.6616, 0.3394], ["N", 0.8724, 0.9034, 0.6595], ["O", 0.038, 0.1353, 0.5897], ["N", 0.8694, 0.1663, 0.6513], ["N", 0.3025, 0.291, 0.8781], ["Al", 0.3576, 0.4521, 0.8317], ["N", 0.2439, 0.4226, 0.298], ["Al", 0.7174, 0.558, 0.4188], ["Al", 0.2623, 0.9966, 0.3358], ["O", 0.9436, 0.2994, 0.2448], ["O", 0.9617, 0.6204, 0.5465], ["O", 0.1977, 0.5052, 0.4817], ["N", 0.2495, 0.1313, 0.507], ["O", 0.3389, 0.246, 0.2306], ["N", 0.9485, 0.468, 0.4515], ["Al", 0.0269, 0.5474, 0.5926], ["O", 0.9121, 0.5894, 0.7697], ["Al", 0.9015, 0.4399, 0.2576], ["Al", 0.3077, 0.2947, 0.2905], ["N", 0.8955, 0.8516, 0.7643], ["Al", 0.6159, 0.1454, 0.5277], ["Al", 0.147, 0.6383, 0.4552], ["Al", 0.2999, 0.0896, 0.5713], ["Al", 0.1908, 0.8385, 0.6464], ["Al", 0.5311, 0.7287, 0.853], ["Al", 0.4728, 0.9243, 0.2835], ["N", 0.6925, 0.2426, 0.3603], ["Al", 0.5956, 0.433, 0.7485], ["Al", 0.3603, 0.6051, 0.2824], ["Al", 0.4242, 0.1745, 0.673], ["Al", 0.7372, 0.9811, 0.678], ["Al", 0.5824, 0.2613, 0.3056], ["N", 0.8125, 0.7124, 0.8556], ["H", 0.9697, 0.6259, 0.1955], ["H", 0.1467, 0.9048, 0.1841], ["H", 0.9558, 0.9748, 0.2215], ["H", 0.6783, 0.3988, 0.2279], ["H", 0.5624, 0.0801, 0.8834], ["H", 0.8608, 0.7355, 0.8906], ["H", 0.3076, 0.3127, 0.9158], ["H", 0.488, 0.5764, 0.9292]]}, "definitions": "The barrier for holes is the channel's valence edge less the insulator's, and that for electrons is the insulator's conduction edge less the channel's. By our own rule, the glass's valence edge passes over one filled level for every 20 anions, which in oxides usually puts it 0.2 to 0.7 eV under the highest, and with nitrogen can put it further. Its conduction edge passes over up to as many empty levels that are spread over fewer than ten atoms.", "run_times": ["r²SCAN and HSE06 on the channel in our DFT code, 2 runs (3 to 12 atoms): 22 to 28 s each on 16 vCPUs (AMD EPYC, Intel Xeon).", "melt, quench and vibrations of the glass with PET-MAD, 6 runs (135 atoms): 2,981 to 3,969 s each on 4 vCPUs (AMD EPYC).", "r²SCAN relaxation of the glass in our DFT code, 6 runs (135 atoms): 101 to 313 s each on 16 vCPUs (AMD EPYC, Intel Xeon).", "levels of the glass in our DFT code, once with HSE06 and twice with dielectric-dependent PBE0, 6 runs (135 atoms): 125 to 267 s each on 16 vCPUs (AMD EPYC).", "melt and quench of the film with PET-MAD, 16 runs (163 atoms): 945 to 3,179 s each on 4 vCPUs (AMD EPYC, Intel Xeon).", "relaxation of the sheet on the film with PET-MAD and D3, 16 runs (199 atoms): 283 to 2,265 s each on 4 vCPUs (AMD EPYC, Intel Xeon).", "r²SCAN+rVV10 relaxation of the stack in our DFT code, 16 runs (199 atoms): 60 to 195 s each on 16 vCPUs (AMD EPYC, Intel Xeon)."]}